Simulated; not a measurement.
{"formula": "La3Sc2Mg3", "space_group": "Immm", "property": "orbital make-up of the electronic states", "method": {"name": "r²SCAN, with Löwdin's projections of the states", "program": "our DFT code", "known_error": "In our tests on 61 crystals, our DFT code and VASP agreed within 0.05 eV on a centre and 1 point on a share nine times in ten, but another choice of orbitals often changes a share by 10 to 60% of itself, and typically moves a centre by 0.1 eV, or by 0.3 for an early metal's d and 0.7 for a metal's p."}, "notes": ["Our DFT code projects the states on free atoms' orbitals, made orthogonal by Löwdin's method, and our own script averages over energy, so counts and shares are approximate.", "A shell's centre is the mean energy of the middle 80% of its filled states, over all its element's atoms, and its marks are the means around their 10% and 90% points. Its count includes its share of the bonds, so a formally empty shell has one too.", "Energies are from the Fermi level, and states are counted down to −12 eV, or −17 for La 5d and Sc 3d. A shell may have gaps between its marks, so its centre is a mean and needn't be a level. Weight in a distant band can pull a mark far out, and the centre too.", "Densities of states are of both spins, and are converged to about 5%, except beside narrow peaks and in dips. Those at the Fermi level are averaged over about 0.1 eV, so beside a steep edge they take in its tail.", "The rest of the states lies in shells that aren't named, such as most elements' outer s, or in no orbital, as between the atoms. Most metals' empty p shells aren't projected on, so their neighbours' counts and shares take in part of that weight.", "The d shells of La and Sc are wide enough to take in part of the neighbours' states, so their weight in the filled states and at the Fermi level can be too high.", "The f shell of La is empty in the free atom, so its count is mixed in from other states, and its weight in the filled states and at the Fermi level depends much on the projection.", "The remaining notes are on the crystal's structure and ground state.", "r²SCAN can give a metal moments that are too large, or that the real one lacks, and can choose the wrong order."], "structure": {"cell": {"a": 3.726, "b": 5.643, "c": 22.492}, "sites": [["La", "2a", 0, 0, 0], ["La", "4j", 0.5, 0, 0.3702], ["Sc", "4i", 0, 0, 0.239], ["Mg", "2c", 0.5, 0.5, 0], ["Mg", "4j", 0.5, 0, 0.1288]], "relaxed_in": "r²SCAN", "starting_structure": "a calculated one from the Alexandria database"}, "values": {"filled_shells": {"La 5d": {"electrons_per_atom": 2.8, "centre_eV": -1.11, "lower_mark_eV": -2.8, "upper_mark_eV": -0.2}, "La 4f": {"electrons_per_atom": 0.1, "centre_eV": -0.6, "lower_mark_eV": -1.7, "upper_mark_eV": -0.1}, "Sc 3d": {"electrons_per_atom": 1.8, "centre_eV": -0.79, "lower_mark_eV": -2.0, "upper_mark_eV": -0.2}}, "states_at_the_fermi_level_per_eV_per_atom": 1.1, "mean_states_per_eV_per_atom_in_ranges_from_the_fermi_level": {"−1.5 to 0 eV": 1.0, "−0.3 to 0 eV": 1.04, "0 to 0.3 eV": 1.02, "0 to 1.5 eV": 1.29}, "shares_at_the_fermi_level_percent": {"La 5d": 49, "Sc 3d": 27, "La 4f": 5, "the rest": 20}, "states_at_the_fermi_level_per_eV_per_atom_of_its_element": {"La 5d": 1.43, "La 4f": 0.14, "Sc 3d": 1.17}}, "ground_state": {"method": "r²SCAN", "program": "our DFT code", "energy_above_hull_meV_per_atom": 64, "magnetic_order": "antiferromagnetic"}, "notes_on_the_results": {"notes": ["Within 1.5 eV of the Fermi level the density of states, per eV and atom and averaged over about 0.1 eV, is highest (1.99) at +1.45 eV. Within 1.5 eV of the Fermi level it is lowest (0.51) at the lower end of that range."]}, "run_times": {"this_property": ["Our DFT code, r²SCAN single point with density of states (16 atoms, 210 k-points, 648-point k-mesh for the density of states, spin-polarised): 4.0 min on 16 vCPUs (AMD EPYC)."]}}